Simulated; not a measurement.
{"formula": "LiGa(SO4)2", "space_group": "C2/m", "property": "orbital make-up of the electronic states", "method": {"name": "r²SCAN, with Löwdin's projections of the states", "program": "our DFT code", "known_error": "In our tests on 61 crystals, our DFT code and VASP agreed within 0.05 eV on a centre and 1 point on a share nine times in ten, but another choice of orbitals often changes a share by 10 to 60% of itself, and typically moves a centre by 0.1 eV, or by 0.3 for an early metal's d and 0.7 for a metal's p."}, "notes": ["Our DFT code projects the states on free atoms' orbitals, made orthogonal by Löwdin's method, and our own script averages over energy, so counts and shares are approximate.", "A shell's centre is the mean energy of the middle 80% of its filled states, over all its element's atoms, and its marks are the means around their 10% and 90% points. Its count includes its share of the bonds, so a formally empty shell has one too.", "What a shell has below the lowest energy that is counted, as in the 2s bands of N, O and F, is left out, so its count can be short.", "Energies are from the valence-band top, and states are counted down to −12 eV, or −17 for Ga 4s. A shell may have gaps between its marks, so its centre is a mean and needn't be a level. Weight in a distant band can pull a mark far out, and the centre too.", "The shares of the highest filled and the lowest empty state are means over any states that are degenerate with them. Those within 0.3 eV can differ, since a flatter band nearby can outweigh that state.", "The rest of the states lies in shells that aren't named, such as most elements' outer s, or in no orbital, as between the atoms. At the lowest empty state it is so large that the named shells are a poor description. Most metals' empty p shells aren't projected on, so their neighbours' counts and shares take in part of that weight.", "The remaining notes are on the crystal's structure and ground state.", "The gap in r²SCAN is typically 20 to 30% too narrow, by our tests."], "values": {"filled_shells": {"Ga 4s": {"electrons_per_atom": 0.5, "centre_eV": -8.49, "lower_mark_eV": -10.9, "upper_mark_eV": -3.4}, "Ga 4p": {"electrons_per_atom": 0.9, "centre_eV": -6.75, "lower_mark_eV": -9.8, "upper_mark_eV": -2.9}, "S 3p": {"electrons_per_atom": 1.2, "centre_eV": -6.42, "lower_mark_eV": -8.1, "upper_mark_eV": -3.5}, "O 2p": {"electrons_per_atom": 4.9, "centre_eV": -3.15, "lower_mark_eV": -7.5, "upper_mark_eV": -0.7}}, "shares_within_0.3_eV_of_the_valence_band_top_percent": {"O 2p": 98, "the rest": 1}, "shares_within_0.3_eV_of_the_conduction_band_bottom_percent": {"Ga 4s": 41, "O 2p": 14, "S 3p": 7, "the rest": 38}, "shares_of_the_highest_filled_state_percent": {"O 2p": 99, "the rest": 1}, "shares_of_the_lowest_empty_state_percent": {"Ga 4s": 37, "O 2p": 12, "S 3p": 5, "the rest": 46}}, "structure": {"cell": {"a": 7.796, "b": 5.134, "c": 6.562, "beta": 92.72}, "sites": [["Li", "2a", 0, 0, 0], ["Ga", "2c", 0, 0, 0.5], ["S", "4i", 0.3451, 0, 0.2677], ["O", "4i", 0.2448, 0, 0.0789], ["O", "4i", 0.2411, 0, 0.451], ["O", "8j", 0.0409, 0.2643, 0.7198]], "relaxed_in": "r²SCAN", "starting_structure": "a calculated one, made by putting other elements into a structure from the Materials Project or the Crystallography Open Database and relaxing it with the learned potential PET-OMat"}, "ground_state": {"method": "r²SCAN", "program": "our DFT code", "energy_above_hull_meV_per_atom": 7, "magnetic_order": "none"}, "run_times": {"this_property": ["Our DFT code, r²SCAN single point with density of states (12 atoms, 144 k-points, 1,521-point k-mesh for the density of states): 9 s on 16 vCPUs (AMD EPYC)."]}}